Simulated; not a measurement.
{"formula": "Mg3TeO6", "space_group": "R3", "property": "dielectric response", "method": {"name": "r²SCAN perturbation theory, at 0 K", "program": "dft", "known_error": "In our tests against measurements, in r²SCAN, electronic permittivities of main-group and closed-shell compounds were typically 4% too high (65 crystals), and static ones under 20 were 4% off (85, mostly measured at room temperature)."}, "notes": ["The indices and the reflectance, at normal incidence, hold well below the gap and above the vibrations, and the polarisability is by Clausius and Mossotti's relation. A single permittivity is a mean over directions, and the single index and the reflectance follow from the mean electronic permittivity. The principal indices are listed lowest first, and the birefringence is their spread.", "Tensors have x along a and y in the plane of a and b, and a Born tensor is that of the atom at its site's listed position, with a row for each direction of the field. An element's sites are numbered in the structure's order.", "The listed frequencies are harmonic, at Γ and transverse, with each degenerate set given once. Stability away from Γ wasn't calculated.", "The static permittivity is for a cell that keeps its shape, so it leaves out any part from a piezoelectric strain.", "The values leave out spin–orbit coupling.", "The remaining notes are on the crystal's structure and ground state.", "The gap in r²SCAN is typically 20 to 30% too narrow, by our tests."], "caution": "The crystal's structure or ground state is in some doubt; see the notes after the results.", "structure": {"cell": {"a": 5.146, "c": 13.839}, "sites": [["Mg", "3a", 0, 0, 0], ["Mg", "3a", 0, 0, 0.2104], ["Mg", "3a", 0, 0, 0.4938], ["Te", "3a", 0, 0, 0.6991], ["O", "9b", 0.0352, 0.6983, 0.7698], ["O", "9b", 0.0451, 0.372, 0.2761]], "relaxed_in": "r²SCAN", "starting_structure": "a calculated one from the Open Quantum Materials Database"}, "values": {"static_permittivity": 9.02, "electronic_permittivity": 3.23, "ionic_permittivity": 5.8, "refractive_index": 1.8, "principal_refractive_indices": [1.791, 1.799, 1.799], "birefringence": 0.008, "reflectance_below_the_gap": 0.081, "electronic_polarisability_Å3_per_formula_unit": 10.8, "static_permittivity_tensor": [[8.33, 0, 0], [0, 8.33, 0], [0, 0, 10.4]], "electronic_permittivity_tensor": [[3.24, 0, 0], [0, 3.24, 0], [0, 0, 3.21]], "born_charges_e": [{"site": "Mg1", "mean": 1.99, "tensor": [[2.2, 0, 0], [0, 2.2, 0], [0, 0, 1.57]]}, {"site": "Mg2", "mean": 2.31, "tensor": [[2.25, 0.32, 0], [-0.32, 2.25, 0], [0, 0, 2.43]]}, {"site": "Mg3", "mean": 2.12, "tensor": [[1.99, -0.2, 0], [0.2, 1.99, 0], [0, 0, 2.38]]}, {"site": "Te", "mean": 4.67, "tensor": [[4.73, -0.12, 0], [0.12, 4.73, 0], [0, 0, 4.54]]}, {"site": "O1", "mean": -1.88, "tensor": [[-1.88, 0.23, -0.22], [0.22, -1.95, 0.37], [-0.23, 0.47, -1.81]]}, {"site": "O2", "mean": -1.82, "tensor": [[-1.68, -0.23, -0.04], [-0.22, -1.93, -0.36], [0.02, -0.35, -1.83]]}], "infrared_active_frequencies_cm-1": [224, 269, 289, 294, 311, 319, 339, 401, 409, 418, 439, 454, 529, 547, 604, 652, 675, 719], "permittivity_that_each_adds": [0.2, 0.24, 0.22, 1.55, 0.0, 0.64, 0.07, 0.41, 0.15, 0.0, 0.2, 0.95, 0.63, 0.1, 0.05, 0.18, 0.2, 0.0], "other_optical_frequencies_cm-1": [], "highest_polar_longitudinal_frequency_cm-1": 771}, "ground_state": {"method": "r²SCAN", "program": "dft", "energy_above_hull_meV_per_atom": 10, "magnetic_order": "none"}, "notes_on_the_results": {"notes": ["Of the 5.80 that the ions add to the mean permittivity, 1.55 comes from the vibration at 294 cm⁻¹ (kinetic energy 57% O and 40% Mg), 0.95 from that at 454 cm⁻¹ (70% O and 23% Mg) and 0.64 from that at 319 cm⁻¹ (60% O, 29% Mg and 11% Te). The lowest vibration that adds 0.1 or more is at 224 cm⁻¹ (77% Mg and 16% Te), and adds 0.20. The polar vibrations' mean frequency, weighted by what each adds and taken over inverse squares, is 350 cm⁻¹.", "The lowest optical vibration's kinetic energy is 77% Mg and 16% Te, and the highest one's 100% O.", "The remaining notes are on the crystal's structure and ground state.", "The crystal lies 10 meV per atom above another structure of this formula, one from the Materials Project in space group R-3."]}, "run_times": {"this_property": ["r²SCAN DFPT Γ-point phonons, permittivity and Born charges with their ground state (10 atoms, 98 k-points, further k-points of its own for the field's response): 26 s on 16 vCPUs (Intel Xeon)."]}}